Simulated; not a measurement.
{"formula": "Sr6Bi3O2", "space_group": "I4/mmm", "property": "vacancy", "of": {"defect": "Bi vacancy", "site": ["Bi", "4e", 0, 0, 0.1779], "charge": 0}, "method": {"name": "r²SCAN+rVV10 supercell, relaxed in a fixed cell", "program": "dft", "known_error": "In 25 pure metals the vacancy's energy was 0.3 eV from the measured one on average and up to 1.1 eV off; no alloy or metallic compound was checked, and of magnetic compounds only two oxides, whose O vacancies were 0.3 and 0.9 eV too high."}, "notes": ["It is in a supercell of 55 atoms that repeats every 11.2 Å.", "Its cell was run without spin, so no moment was looked for.", "In the compound the chemical potential of Bi is at most its element's, and wherever it is lower, the vacancy costs less by as much.", "An element's sites are numbered in the order in which the structure lists them.", "The values leave out spin–orbit coupling."], "values": {"formation_energy_with_its_atom_put_in_its_element_eV": 0.94, "the_same_with_no_atom_moved_eV": 1.84, "element_as": "rhombohedral Bi (space group R-3m)", "change_of_net_moment_muB": null}, "structure": {"cell": {"a": 5.002, "c": 26.972}, "sites": [["Sr", "4e", 0, 0, 0.3065], ["Sr", "8g", 0, 0.5, 0.0858], ["Bi", "2a", 0, 0, 0], ["Bi", "4e", 0, 0, 0.1779], ["O", "4e", 0, 0, 0.3964]], "relaxed_in": "r²SCAN+rVV10", "starting_structure": "a calculated one from the Alexandria database"}, "ground_state": {"method": "r²SCAN+rVV10", "program": "dft", "energy_above_hull_meV_per_atom": 71, "magnetic_order": "none"}, "notes_on_the_results": {"notes": ["Of the sites that DFT relaxed, the cheapest is Bi2.", "Relaxing moves the nearest atoms: 9 Sr by 0.12 to 0.28 Å outwards; 4 O by 0.08 Å inwards.", "A learned potential (PET-OMat) gave DFT its first guesses, and found no other low minimum by pushing the atoms around this vacancy. Also relaxed: Bi1, 0.29 eV higher (its largest move is Sr's 0.19 Å). That comparison is only on the relaxation's coarser k-points.", "The remaining notes are on the crystal's structure and ground state.", "Spin–orbit coupling takes the ground state's density of states at the Fermi level from 0.47 to 0.33 per eV per atom."]}, "run_times": {"this_property": ["The learned potential PET-OMat, relaxations of a supercell with a vacancy (54 atoms, 2 defect positions): 29 s on 16 vCPUs (AMD EPYC).", "r²SCAN+rVV10 relaxation in a fixed cell, 3 runs (12 k-points): from 60 s to 3.7 min (both of those: 54 atoms, 5 steps) on 16 vCPUs (Intel Xeon), summing to 6.5 min.", "r²SCAN+rVV10 single point, 2 runs (11 atoms): 20 s (60 k-points) and 4.3 min (480 k-points) on 4 vCPUs (Intel Xeon 6975P-C).", "r²SCAN+rVV10 single point, 3 runs (54 atoms): from 27 s (12 k-points) to 8.7 min (96 k-points) on 16 vCPUs (Intel Xeon), summing to 10 min.", "Together these used 4.9 vCPU-hours.", "Its runs, timed or not, include those on the perfect crystal, but not any shared ones behind its element's energy."]}}